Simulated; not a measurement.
{"formula": "Na3Tl3ZnBr8", "space_group": "R-3m", "property": "Bader charges", "method": {"name": "r²SCAN+rVV10, with Bader's analysis of the density", "program": "our DFT code", "known_error": "In our tests on over 100 crystals, our DFT code's and VASP's mean charges of an element differed by 0.01 e in the median, and by about 0.3 e at most, in perchlorates, where our DFT code's match a calculation with all the electrons."}, "notes": ["Sites are numbered by element in the order of the structure's list, and are given only where an element's atoms differ by 0.05 e or more.", "A Bader charge is not an oxidation state: in a salt it's usually smaller, and in an alloy it also counts how the atoms share the space.", "Our own script averages the atoms' charges, and gives any maximum of the density on a bond between two like atoms of a non-metal or metalloid to those atoms.", "The values leave out spin–orbit coupling.", "The remaining notes are on the crystal's structure and ground state.", "Without spin–orbit coupling, the gap in r²SCAN+rVV10 of a halide of Tl or Pb is typically about 10% too narrow.", "With spin–orbit coupling a gap in r²SCAN+rVV10 is usually too narrow, so it needn't be nearer the real one than the gap without."], "values": {"mean_charges_e": {"Na": 0.87, "Tl": 0.67, "Zn": 1.1, "Br": -0.72}, "charges_of_unlike_sites_e": {"Br1": -0.77, "Br2": -0.7}, "mean_basin_volumes_Å3": {"Na": 9.6, "Tl": 32.4, "Zn": 11.9, "Br": 38.5}}, "structure": {"cell": {"a": 8.392, "c": 23.042}, "sites": [["Na", "9d", 0.5, 0, 0.5], ["Tl", "9e", 0.5, 0, 0], ["Zn", "3b", 0, 0, 0.5], ["Br", "6c", 0, 0, 0.2377], ["Br", "18h", 0.1508, 0.8492, 0.5653]], "relaxed_in": "r²SCAN+rVV10", "starting_structure": "a calculated one from the Alexandria database"}, "ground_state": {"method": "r²SCAN+rVV10", "program": "our DFT code", "energy_above_hull_meV_per_atom": 63, "magnetic_order": "none"}, "notes_on_the_results": {"notes": ["The basins leave out 5% of the cell, where the density is under 0.001 electrons per bohr³."]}, "run_times": {"this_property": ["Our DFT code, r²SCAN+rVV10 single point with Bader charges (15 atoms, 108 k-points): 27 s on 4 vCPUs (AMD EPYC)."]}}